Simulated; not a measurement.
{"formula": "Co", "space_group": "P6_3/mmc", "property": "the elastic constants, and the bulk, shear and Young's moduli", "method": {"name": "small strains, starting from the crystal as relaxed in r²SCAN+D4", "program": "our DFT code", "run_in": "r²SCAN+D4", "as_run": ["Our DFT code strained the relaxed crystal, in r²SCAN+D4."], "in_general": "The cell is strained slightly along each independent direction, its atoms are relaxed, and the elastic constants are read from the stresses, in the ground state's own method and magnetic order. The moduli are Hill's means for a dense polycrystal at 0 K. They say how a perfect crystal gives at first, and nothing of when it yields or breaks. Our DFT code, VASP or ABINIT gives the forces and stresses, and our own scripts fit the constants to them. Outside our DFT code they also relax the atoms, and they correct VASP's stress for its cutoff."}, "notes": ["Our DFT code strained the relaxed crystal, in r²SCAN+D4."], "caution": "Some of these results are doubtful; see the notes after them.", "values": {"bulk_modulus_in_GPa": null, "shear_modulus_in_GPa": null, "Young's_modulus_in_GPa": null}, "structure": {"cell": {"a": 2.465, "c": 4.005}, "sites": [["Co", "2c", "1/3", "2/3", 0.25]], "relaxed_in": "r²SCAN+D4", "starting_structure": "a measured one from the Crystallography Open Database"}, "notes_on_the_results": {"notes": ["Stiffness: no reliable result. A strained cell lies 2.7 meV per atom lower than it would if its stress were linear in the strain, so the stresses give no reliable elastic constants. That can happen where a strain lets an open shell's orbitals or spins settle into another state, or where the crystal is near an instability.", "A linear fit to the stresses all the same gives, in GPa, C₁₁ = 396, C₁₂ = 192, C₁₃ = 129, C₃₃ = 416, C₄₄ = 88.1 (atoms relaxed under strains of about 2%, x along a and y in the plane of a and b). Hill's mean of those gives a bulk modulus of 234 GPa and a shear modulus of 104 GPa. These numbers may be far off, and don't count as results."]}, "run_times": {"this_calculation": ["Our DFT code, r²SCAN+D4 relaxation in a fixed cell for the elastic constants, 5 runs (2 atoms, 21,780 k-points, spin-polarised): from 14 s (1 step) to 11 min (11 steps) on 16 vCPUs, summing to 16 min.", "dftd4, D4 dispersion coefficients under strain (2 atoms): 1 s on 4 vCPUs (AMD EPYC).", "Together these used 4.2 vCPU-hours."]}}